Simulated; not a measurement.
{"step": "Mo((CH3)3CN)2Cl2* + AlH2* → Mo((CH3)3CN)2Cl* + AlH2Cl*", "face": "Mo(110)", "about": "Part of a network of reactions for the thermal atomic layer deposition of Mo on itself. The slab was cut from the crystal at rev-vdW-DF2's lattice (a = 3.149 Å), and is 6.7 Å thick, with its lowest 50% of atoms held. In rev-vdW-DF2's tests of this slab with Cl, CO and an adatom, a finer k-mesh than the energies' moved an energy of adsorption by up to 0.03 eV (1.5%), a wider cell (where the site was the same) by 0.02 eV (0.8%), and more held layers by 0.02 eV (0.9%), where the percentages are of those energies' mean size. ", "method": "Plane-wave PAW DFT in our DFT code. rev-vdW-DF2 made the structures and vibrations, from starts that learned potentials proposed, and r²SCAN+rVV10, optB88-vdW and RPBE are single points on those structures. optB88-vdW is close kin to rev-vdW-DF2, so their agreement shows little, and RPBE has no dispersion, so it binds large fragments too weakly. A star marks what is adsorbed. Each fragment is alone in its cell on a clean face, where a film that grows is crowded and rough. Energies are electronic, with no zero-point energy unless they say so. The slab is Mo100, with its lowest 50 atoms held, in a cell of 1.75 nm² by 25 Å, with a dipole correction. Its k-mesh is 2×2 shifted for structures and 3×3 for energies, which are extrapolated from a Gaussian smearing of 0.2 eV. Each energy had a search for lower electronic states. rev-vdW-DF2's also tested for a magnet, and the other methods have spin only where it found one. Reactants and products are each at their lowest found, and apart, from runs that aren't among those timed here. For a metal complex that any cycle doses, a whole silane, H2, O2, O3 and N2O, that is only among the forms in which it lands from the gas.", "search": "The learned potential PET-MAD began 36 scans and 80 guesses with the bonds half made, and refined the lowest.", "known_errors": ["Against 9 binding energies of H, O and small molecules on Ru, Rh and Ir, derived from measurements, the mean absolute error was 0.33 eV (29% of the mean size) in rev-vdW-DF2, 0.49 (43%) in r²SCAN+rVV10, 0.33 (29%) in optB88-vdW and 0.29 (25%) in RPBE. In rev-vdW-DF2, all of them were too strong. RPBE's error is mostly that of NH₃ and two alkanes, which it binds too weakly or not at all. In rev-vdW-DF2, 7 differences between them of over 0.2 eV (0.61 on average) were 25% off, and 100% had the right sign. So rev-vdW-DF2 missed our pass mark (0.2 eV and 25%, with differences under 50% off and 85% right in sign). Trends between faces are barely tested. No measured case had a halogen, a precursor or a large ligand, or was on Mo or a compound.", "In all 26 whole reactions that were checked against tabulated enthalpies (of metal halides, carbonyls and RuO₄), all four methods put the way from the gaseous precursor to the film too far uphill, by a mean 1.6 to 1.9 eV a molecule (47% to 57% of the mean size). Their spread doesn't show this error, and how it's shared among the steps is unknown.", "A random 162 steps were searched again on PET-MAD alone, about three times as hard and from another seed. In rev-vdW-DF2 its top was over 0.1 eV lower (about 14% of a typical barrier) in 24, and that much higher in 11. Only 10 of the lower ones were converged saddles that lead to the products, and those were at most 0.5 eV lower.", "As a test of the program alone, VASP made r²SCAN+rVV10 single points on the same structures for 1099 steps of smaller fragments without spin. Its barriers differed from our DFT code's by a mean 0.004 eV (0.6% of their mean size), and by at most 0.03."], "outcome": "Its barrier is unknown, which doesn't show that the step is slow. The search with the potential found no path from these reactants to these products.", "reaction_energy_eV": {"rev-vdW-DF2": 0.06, "r²SCAN+rVV10": 0.02, "optB88-vdW": 0.1, "RPBE": -0.19, "range": "0.29 eV, of values near zero (0.08 eV without RPBE)", "signs": "differ, but only by RPBE's"}, "notes": ["Whatever has over nine atoms other than H is in a wider cell than the rest. Each energy is taken against its own cell's clean slab."], "run_times": ["a search for a fragment's poses with the learned potential PET-MAD (131 atoms): 2,173 s on 16 vCPUs (AMD EPYC).", "a search for a step's saddles with the learned potential PET-MAD (134 atoms): 2,715 s on 16 vCPUs (Intel Xeon)."]}